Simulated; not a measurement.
{"formula": "Zr10Sn7", "space_group": "P-31m", "property": "orbital make-up of the electronic states", "method": {"name": "r²SCAN, with Löwdin's projections of the states", "program": "our DFT code", "known_error": "In our tests on 61 crystals, our DFT code and VASP agreed within 0.05 eV on a centre and 1 point on a share nine times in ten, but another choice of orbitals often changes a share by 10 to 60% of itself, and typically moves a centre by 0.1 eV, or by 0.3 for an early metal's d and 0.7 for a metal's p."}, "notes": ["Our DFT code projects the states on free atoms' orbitals, made orthogonal by Löwdin's method, and our own script averages over energy, so counts and shares are approximate.", "A shell's centre is the mean energy of the middle 80% of its filled states, over all its element's atoms, and its marks are the means around their 10% and 90% points. Its count includes its share of the bonds, so a formally empty shell has one too.", "Energies are from the Fermi level, and states are counted down to −17 eV. A shell may have gaps between its marks, so its centre is a mean and needn't be a level. Weight in a distant band can pull a mark far out, and the centre too.", "Densities of states are of both spins, and are converged to about 5%, except beside narrow peaks and in dips. Those at the Fermi level are averaged over about 0.1 eV, so beside a steep edge they take in its tail.", "The rest of the states lies in shells that aren't named, such as most elements' outer s, or in no orbital, as between the atoms. Most metals' empty p shells aren't projected on, so their neighbours' counts and shares take in part of that weight.", "These states are calculated without spin–orbit coupling, which would split Sn 5p."], "structure": {"cell": {"a": 8.666, "c": 5.933}, "sites": [["Zr", "2c", "1/3", "2/3", 0], ["Zr", "2d", "1/3", "2/3", 0.5], ["Zr", "6k", 0.2682, 0, 0.2669], ["Sn", "1a", 0, 0, 0], ["Sn", "6k", 0.3871, 0, 0.7567]], "relaxed_in": "r²SCAN", "starting_structure": "a calculated one from the Materials Project"}, "values": {"filled_shells": {"Zr 4d": {"electrons_per_atom": 3.1, "centre_eV": -1.57, "lower_mark_eV": -4.9, "upper_mark_eV": -0.3}, "Sn 5s": {"electrons_per_atom": 1.3, "centre_eV": -7.74, "lower_mark_eV": -8.9, "upper_mark_eV": -5.3}, "Sn 5p": {"electrons_per_atom": 3.0, "centre_eV": -2.54, "lower_mark_eV": -4.6, "upper_mark_eV": -1.0}}, "states_at_the_fermi_level_per_eV_per_atom": 0.55, "mean_states_per_eV_per_atom_in_ranges_from_the_fermi_level": {"−1.5 to 0 eV": 0.91, "−0.3 to 0 eV": 0.79, "0 to 0.3 eV": 0.48, "0 to 1.5 eV": 0.51}, "shares_at_the_fermi_level_percent": {"Zr 4d": 87, "Sn 5p": 8, "the rest": 5}, "states_at_the_fermi_level_per_eV_per_atom_of_its_element": {"Zr 4d": 0.81, "Sn 5s": 0.004, "Sn 5p": 0.1}}, "ground_state": {"method": "r²SCAN", "program": "our DFT code", "energy_above_hull_meV_per_atom": 4, "magnetic_order": "none"}, "notes_on_the_results": {"notes": ["Within 1.5 eV of the Fermi level the density of states, per eV and atom and averaged over about 0.1 eV, is highest (1.21) at −1.45 eV. It stays above half of that from −1.68 to −0.08 eV, which reaches beyond those 1.5 eV. Within 1.5 eV of the Fermi level it is lowest (0.41) at +0.65 eV."]}, "run_times": {"this_property": ["Our DFT code, r²SCAN single point with density of states (17 atoms, 150 k-points, 891-point k-mesh for the density of states): 33 s on 16 vCPUs (AMD EPYC)."]}}